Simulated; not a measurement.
{"formula": "CdZrWO6", "space_group": "P4_2nm", "property": "Bader charges", "method": {"name": "r²SCAN, with Bader's analysis of the density", "program": "our DFT code", "known_error": "In our tests on over 100 crystals, our DFT code's and VASP's mean charges of an element differed by 0.01 e in the median, and by about 0.3 e at most, in perchlorates, where our DFT code's match a calculation with all the electrons."}, "notes": ["A Bader charge is not an oxidation state: in a salt it's usually smaller, and in an alloy it also counts how the atoms share the space.", "Our own script averages the atoms' charges, and gives any maximum of the density on a bond between two like atoms of a non-metal or metalloid to those atoms.", "The values leave out spin–orbit coupling.", "The remaining notes are on the crystal's structure and ground state.", "The gap in r²SCAN is typically 20 to 30% too narrow, by our tests."], "values": {"mean_charges_e": {"Cd": 1.4, "Zr": 2.71, "W": 3.19, "O": -1.22}, "mean_basin_volumes_Å3": {"Cd": 14.0, "Zr": 10.2, "W": 8.6, "O": 13.5}}, "structure": {"cell": {"a": 4.881, "c": 9.562}, "sites": [["Cd", "2a", 0, 0, 0], ["Zr", "2a", 0, 0, 0.3303], ["W", "2a", 0, 0, 0.6654], ["O", "4c", 0.1788, 0.1788, 0.5101], ["O", "4c", 0.2009, 0.2009, 0.8043], ["O", "4c", 0.2234, 0.2234, 0.1802]], "relaxed_in": "r²SCAN", "starting_structure": "a calculated one from the Alexandria database"}, "ground_state": {"method": "r²SCAN", "program": "our DFT code", "energy_above_hull_meV_per_atom": 86, "magnetic_order": "none"}, "run_times": {"this_property": ["Our DFT code, r²SCAN single point with Bader charges (18 atoms, 192 k-points): 44 s on 4 vCPUs (Intel Xeon)."]}}